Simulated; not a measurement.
{"formula": "LiHfSnS4", "space_group": "Imma", "property": "optical response and colour of a metal", "method": {"name": "r²SCAN", "program": "dft", "known_error": "In our tests on 21 metals, its reflectance near 633 nm missed the measured one by 4 percentage points in the median, but by 19 to 28 in copper, TiN and AuAl₂, and in an earlier test by 38 in VN."}, "notes": ["The spectrum is that of independent particles, without local fields or spin–orbit coupling. The free electrons' damping isn't calculated, but taken as 0.1 eV. The transitions between bands are smeared by 0.1 eV, and their lifetimes, which would smooth peaks and dips, are left out.", "A reflectance is a flat surface's at normal incidence, and the colour is that of its mirror reflection in daylight. They and ε are means over polarisations. The film is free-standing and has that mean ε, and the sunlight is AM1.5G. The sphere is far smaller than the wavelength, and a value for a range is a mean over photon energy. The dip is the lowest clear local minimum from 390 to 750 nm, and its place is only rough.", "The lowest plasmon is taken as the first energy at which ε₁ rises through zero with an ε₂ under 2, or under 5 if that zero is sharp. The strongest peak of energy loss can lie far higher."], "values": {"unscreened_plasma_energy_of_free_electrons_eV": 2.53, "least_unscreened_plasma_energy_over_polarisations_eV": 1.83, "polarisation_of_plasmon_and_onset": "along c", "lowest_plasmon_eV": 1.14, "interband_onset_eV": null, "width_of_clear_window_above_plasmon_eV": 0.61, "reflectance_percent": {"450 nm": 22, "550 nm": 28, "633 nm": 28, "650 nm": 27}, "permittivity_at_633_nm": {"ε1": 8.9, "ε2": 4.5}, "dip_in_reflectance": {"wavelength_nm": 420, "reflectance_percent": 21}, "interband_ε2": {"0.5 eV": 3.0, "0.75 eV": 0.64, "1 eV": 0.24, "1.25 eV": 0.14, "1.5 eV": 0.35, "2 eV": 4.9, "3 eV": 3.4, "5 eV": 4.9}, "colour_CIELAB": {"L*": 59, "a*": 0, "b*": 8, "C*": 8}, "sunlight_absorbed_by_an_opaque_piece_percent": 73, "daylight_through_a_10_nm_film_percent": 60, "width_of_hyperbolic_range_eV": 0.2, "absorption_of_a_small_sphere_in_water_um2_per_um3": {"400 to 700 nm": 9.7, "700 to 1350 nm": 5.0}, "mean_interband_ε2_from_800_to_2500_nm": 0.55}, "structure": {"cell": {"a": 7.448, "b": 7.597, "c": 11.005}, "sites": [["Li", "4e", 0, 0.25, 0.625], ["Hf", "4c", 0.25, 0.25, 0.25], ["Sn", "4a", 0, 0, 0], ["S", "8h", 0, 0.017, 0.2428], ["S", "8i", 0.25, 0.25, 0.4802]], "relaxed_in": "r²SCAN", "starting_structure": "a calculated one from the Alexandria database"}, "ground_state": {"method": "r²SCAN", "program": "dft", "energy_above_hull_meV_per_atom": 37, "magnetic_order": "none"}, "notes_on_the_results": {"notes": ["The free electrons' plasma energy is 2.53 eV (1.8 along a, 2.3 along b and 3.2 along c). The plasmon is given for light polarised along c, where the crystal conducts best. With the transitions between bands, the lowest plasmon lies at 1.14 eV, where that polarisation's ε₁ rises through zero and ε₂, with the free electrons' part, is 0.78. By axis, the lowest plasmons are: 0.83 eV along a, 0.93 eV along b and 1.14 eV along c.", "Up to 8 eV, the mean ε₂ of the transitions between bands has local peaks of 6.0 at 2.1 eV, 6.3 at 4.0 eV and 9.8 at 6.0 eV. For light polarised along c, the ε₂ of the transitions between bands is already over 1 at 0.3 eV, the lowest energy that is looked at, so no onset is given. But it falls under 1 higher up. Counting only energies below 5 eV, it stays there longest from 0.45 eV, and that stretch ends at 1.75 eV. It stays under 1 from the plasmon up to 1.75 eV, which is a clear window of 0.61 eV.", "At 633 nm, depending on the polarisation, it reflects 25% along a, 25% along b and 33% along c, a contrast of 9 points by the unrounded values.", "Between 0.5 and 5 eV, a small sphere of it in water absorbs with its most prominent peak at 0.97 eV, where its cross-section for each volume is 30 μm² per μm³ and ε is −3.4 + 1.2i for the polarisation that absorbs most. The sphere's plasmon needs ε₁ near −3.5 and a small ε₂.", "From 0.88 eV to 1.08 eV the crystal is hyperbolic: ε₁ is negative for one polarisation and positive for another, and in both larger in size than ε₂. The loss matters least at 0.94 eV, where ε is 2.1 + 0.68i along a, 0.12 + 1.1i along b and −4.2 + 1.3i along c. Its lower end is set by the positive ε₁, and just beyond it ε is 0.90 + 0.91i along a. Its upper end is set by the negative ε₁, and just beyond it ε is −0.83 + 0.88i along c."]}, "run_times": {"this_property": ["r²SCAN single point with independent-particle optics (14 atoms, 200 k-points, 100-point k-mesh for the optics, 166 bands, k·p interpolation between the k-points): 2.5 min on 4 vCPUs (Intel Xeon)."]}}